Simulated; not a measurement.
{"formula": "C7H6AgI2NS", "space_group": "P2_1/c", "property": "relaxed structure and formation energy", "method": {"name": "r²SCAN+rVV10", "program": "dft", "known_error": "On molecular and organic crystals with hydrogen in our tests, none with a Hubbard U, it put 14 formation energies 0.1 eV per atom below their measured enthalpies, and made volumes 5% too small, on average. Its competing phases and elements may have used any of our builds. Put on one zero, their energies agreed within 0.13 meV per atom in nine of ten, but about one magnetic run in fifty ended in another state."}, "notes": ["The values with spin–orbit coupling rest on a further run, with no atom moved. All the others leave it out.", "The hull is built from a list of measured and predicted phases of these elements, in the same method. Most of those were relaxed by a learned potential and then loosely by DFT, which in a few left the potential's cell as it was.", "In our tests the cohesive energies of 22 transition metals missed by 0.4 eV per atom on average, and a compound carries its elements' errors in proportion.", "The formation energy leaves out zero-point energy, which matters with so much hydrogen, and in our tests those of compounds rich in N–H bonds lay 0.06 to 0.19 eV per atom below their measured enthalpies.", "An organic compound can lie far above the hull and still keep, since its bonds change only over high barriers.", "The groups are judged by their atoms' distances, and leave out bonds to metals.", "A label such as C1 counts that element's sites, in the structure's order.", "The formation energy is relative to fcc Ag, graphite, N₂ molecules, H₂ molecules, orthorhombic S₈ and solid I₂.", "Our list of phases has no other structure of this formula, so none was compared.", "r²SCAN+rVV10 puts Cu's and Ag's filled d levels too high, so such a compound's gap is typically 0.6 to 1.1 eV too narrow, and can close.", "With spin–orbit coupling a gap in r²SCAN+rVV10 is usually too narrow, so it needn't be nearer the real one than the gap without."], "caution": "Some of these results are doubtful; see the notes after them.", "values": {"formation_energy_eV_per_atom": -0.058, "energy_above_hull_meV_per_atom": 174, "cohesive_energy_eV_per_atom": 4.61, "band_gap_eV": 1.98, "gap_is_direct": false, "least_direct_gap_eV": 2.0, "density_g_per_cm3": 3.08, "volume_Å3_per_atom": 14.92, "magnetic_order": "none", "formation_energy_with_spin_orbit_eV_per_atom": -0.055, "band_gap_with_spin_orbit_eV": 1.84, "least_direct_gap_with_spin_orbit_eV": 1.86, "covalent_groups_of_non_metals_per_formula_unit": {"C7H6NS": 1}, "dimensions_of_bonding": 1, "is_polar": false, "nearest_neighbours_Å": {"N–H": 1.03, "C–H": 1.08, "C–N": 1.31, "C–C": 1.38, "C–S": 1.69, "H–I": 2.57, "Ag–I": 2.82}, "neighbours": {"Ag": "4 I at 2.82 to 2.91 Å [AgI₄, with angles of 96, 105, 114 and 131°]", "C1": "1 H at 1.08 Å, 1 N at 1.31 Å and 1 S at 1.69 Å (N–C–S 114°)", "C2": "1 N at 1.38 Å and 2 C at 1.39 and 1.40 Å", "C3, C5, C6 and C7": "1 H at 1.08 to 1.09 Å and 2 C at 1.38 to 1.40 Å (C–C–C 117 to 122°)", "C4": "2 C at 1.39 and 1.40 Å (121° apart) and 1 S at 1.74 Å", "N": "1 H at 1.03 Å and 2 C at 1.31 and 1.38 Å (C–N–C 115°)", "H1, H3, H4, H5 and H6": "1 C at 1.08 to 1.09 Å", "H2": "1 N at 1.03 Å, facing 1 I at 2.57 Å (N–H···I 154°)", "S": "2 C at 1.69 and 1.74 Å (91° apart)", "I1": "1 H at 2.57 Å (bonded to another atom) and 2 Ag at 2.87 and 2.91 Å (Ag–I–Ag 82°)", "I2": "2 Ag at 2.82 and 2.86 Å (84° apart)"}, "shortest_distances_of_other_pairs_Å": {"Ag–Ag": 3.8}, "lowest_mixture_of_other_formulas": [{"formula": "C", "share_of_atoms": 0.361}, {"formula": "NH4I", "space_group": "P4/nmm", "share_of_atoms": 0.333, "formation_energy_eV_per_atom": -0.499, "structure_is_from": "the Materials Project"}, {"formula": "CH4", "space_group": "I-43m", "share_of_atoms": 0.139, "formation_energy_eV_per_atom": -0.258, "structure_is_from": "the Materials Project"}, {"formula": "AgI", "space_group": "P6_3mc", "share_of_atoms": 0.111, "formation_energy_eV_per_atom": -0.269, "structure_is_from": "the Materials Project"}, {"formula": "S", "share_of_atoms": 0.056}], "energy_above_that_mixture_meV_per_atom": 174}, "structure": {"cell": {"a": 10.548, "b": 13.662, "c": 7.584, "beta": 100.65}, "sites": [["Ag", "4e", 0.1413, 0.2422, 0.153], ["C", "4e", 0.1565, 0.6067, 0.12], ["C", "4e", 0.2893, 0.5874, 0.3896], ["C", "4e", 0.33, 0.5579, 0.5665], ["C", "4e", 0.3683, 0.6429, 0.2978], ["C", "4e", 0.4522, 0.5863, 0.65], ["C", "4e", 0.4914, 0.6708, 0.3825], ["C", "4e", 0.4683, 0.1417, 0.941], ["N", "4e", 0.1708, 0.5696, 0.2823], ["H", "4e", 0.0689, 0.5992, 0.0212], ["H", "4e", 0.1018, 0.5257, 0.3221], ["H", "4e", 0.268, 0.5145, 0.635], ["H", "4e", 0.3723, 0.1619, 0.8724], ["H", "4e", 0.4459, 0.2131, 0.1863], ["H", "4e", 0.4878, 0.5648, 0.7879], ["S", "4e", 0.2875, 0.6684, 0.0811], ["I", "4e", 0.0094, 0.639, 0.6435], ["I", "4e", 0.2538, 0.1213, 0.4416]], "relaxed_in": "r²SCAN+rVV10", "before_relaxation": {"source": "a measured one from the Crystallography Open Database", "space_group": "P2_1/c", "cell": {"a": 11.012, "b": 13.913, "c": 7.468, "beta": 100.72}, "sites": [["Ag", "4e", 0.1435, 0.2433, 0.156], ["C", "4e", 0.1541, 0.6048, 0.1256], ["C", "4e", 0.2844, 0.5866, 0.3945], ["C", "4e", 0.3281, 0.5592, 0.5723], ["C", "4e", 0.3587, 0.6397, 0.2974], ["C", "4e", 0.4447, 0.5861, 0.6513], ["C", "4e", 0.477, 0.6663, 0.3771], ["C", "4e", 0.4831, 0.1389, 0.947], ["N", "4e", 0.1697, 0.5687, 0.2879], ["H", "4e", 0.0808, 0.5981, 0.0415], ["H", "4e", 0.1133, 0.5362, 0.3266], ["H", "4e", 0.2793, 0.5232, 0.6365], ["H", "4e", 0.4037, 0.1563, 0.8899], ["H", "4e", 0.4729, 0.2014, 0.1864], ["H", "4e", 0.476, 0.5692, 0.7715], ["S", "4e", 0.2766, 0.6644, 0.0794], ["I", "4e", 0.0048, 0.6394, 0.6416], ["I", "4e", 0.2576, 0.1266, 0.4454]]}}, "measured": ["Measured at an unlisted temperature: a = 11.012 Å, b = 13.913 Å, c = 7.468 Å and β = 100.72° (Liu et al., Inorganic chemistry, 2017; COD 4345179). The relaxed volume is 4.5% smaller. In the measured cell, the relaxed fractional coordinates put every atom but H within 0.17 Å of its measured place, and every H within 0.36 Å. A measured place of H is often rough, above all where it was found with X-rays, which hardly see H and put it too near the atom that it is bonded to."], "notes_on_the_results": {"notes": ["DFT reaches this structure both by itself and after a learned potential has taken the relaxation's first steps. No distortion of lower symmetry was looked for, except any that an order of spins or orbitals brings, so the crystal may be unstable against one.", "Through its 4 I, Ag shares edges with 2 Ag. That count leaves out C, N and S.", "The strongest bonds, judged by their lengths, form chains and separate C₇H₆NS groups, and the shortest contact between those is H–H at 2.43 Å. That joins two of one kind of part, and not parts of different kinds. Between atoms other than H it is C–C at 3.31 Å.", "No moments survive from a start with parallel spins.", "The band gap is indirect, from Γ to the zone-boundary point k = (0.5, 0, 0). The least direct gap lies at a point near k = (0.27, 0, 0.02). Here k is in the reciprocal axes of the conventional cell.", "Its band edges weren't searched for again with spin–orbit coupling, so its gap with that may be too wide."]}, "run_times": {"relaxation_and_ground_state": ["The learned potential PET-MAD, first guess at the structure, which DFT may not use (72 atoms): 35 s on 4 vCPUs (AMD EPYC).", "r²SCAN+rVV10 single point, 3 runs (72 atoms): from 15 s to 21 s (both of those: 12 k-points, spin-polarised) on 16 vCPUs, summing to 52 s.", "r²SCAN+rVV10 relaxation, 3 runs (72 atoms): from 23 s (6 k-points, 10 steps) to 39 s (40 k-points, 2 steps) on 16 vCPUs, summing to 96 s.", "r²SCAN+rVV10 single point with band energies, 2 runs (72 atoms, 12 k-points): 29 s (bands at 26 k-points) and 46 s (bands at 36 k-points) on 16 vCPUs (Intel Xeon).", "r²SCAN+rVV10+SOC single point with band energies (72 atoms, 6 k-points, bands at 13 k-points): 69 s on 16 vCPUs (Intel Xeon).", "Together these used 80 vCPU-minutes."]}}